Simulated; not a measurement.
{"title": "SiHCl(g) → SiHCl*, at the two atoms of one dimer (bare Si and bare Si) on otherwise Cl-covered Si(001)-2×1", "sort": "addition to dangling bonds", "process": "epitaxy on Si from the vapour, or its doping, pretreatment or contamination", "equation": "SiHCl(g) → SiHCl*", "surface": "Cl-covered Si(001)-2×1: rows of dimers, eight to a cell. Each dangling bond bears Cl, except at the reacting site. The site is the two atoms of one dimer (Si and Si), which are bare. What it costs to uncover a site isn't counted. In the equation, * marks a group on the surface.", "molecules": ["chlorosilylene"], "series": [{"series": "addition to dangling bonds, as the reaction changes (crystal: Si; face: (001)-2×1; cover of the other sites: Cl; at the two atoms of one dimer (bare Si and bare Si))", "what_changes": "the reaction", "here": "SiHCl(g) → SiHCl*"}, {"series": "addition to dangling bonds, as the cover of the other sites changes (reaction: SiHCl(g) → SiHCl*; crystal: Si; face: (001)-2×1; at the two atoms of one dimer (bare Si and bare Si))", "what_changes": "the cover of the other sites", "here": "Cl"}, {"series": "addition to dangling bonds, as the crystal changes (reaction: SiHCl(g) → SiHCl*; face: (001)-2×1; cover of the other sites: Cl; site: the two atoms of one dimer)", "what_changes": "the crystal", "here": "Si, at the two atoms of one dimer (bare Si and bare Si)"}, {"series": "addition to dangling bonds, as the site's atoms change (reaction: SiHCl(g) → SiHCl*; crystal: Si; face: (001)-2×1; cover of the other sites: Cl; site: the two atoms of one dimer)", "what_changes": "the site's atoms", "here": "at the two atoms of one dimer (bare Si and bare Si)"}], "method": {"slab": "The slab has 7 atomic layers, and was built at the bulk's r²SCAN+rVV10 lattice constants. Its lowest two layers are held, as is the underside's ending of H. The top's reconstruction and cover were chosen, and weren't tested against others. For this record DFT relaxed all but the 64 held atoms of the slab's 158 (Si₁₁₂H₃₂Cl₁₄), in a periodic cell of 15.37 by 15.37 Å at 90° (2.36 nm²) that is 27.5 Å high. Any DFT that went into making the slab beforehand, as for its lattice constants, was done in our DFT code, another plane-wave PAW code.", "dft": "Plane-wave PAW DFT in VASP 6.6.1, with a cutoff of 500 eV, the single k-point (0.25, 0.25), Gaussian smearing of 0.02 eV and a dipole correction. Each gas is one molecule in a box, at the same cutoff. The PAW datasets are VASP's Cl_h, H_GW and Si, whose projectors are applied in real space on slabs. Structures were converged on r²SCAN+rVV10's own forces, to 0.03 eV/Å unless a doubt says otherwise, by our optimiser, in which a learned potential only chooses the next point. Each energy is then a single point from a fresh start, with its total moment held at a whole number. Where a closed shell on a slab had orbitals that polarise easily, or a narrow gap, a start with opposed moments was tried too, and a triplet if that won, if the gap was narrow or, in r²SCAN+rVV10, if one atom had filled and empty levels close together. A molecule with a small gap was tried at other total moments. Other methods began from r²SCAN+rVV10's moments, and on a slab kept an open shell's total. The lowest state is given, and that search can miss a lower one. The values in HSE06-D3(BJ), rev-vdW-DF2 and RPBE are such single points on r²SCAN+rVV10's structures, and not those methods' own minima or saddles. RPBE has no dispersion term, so can put a state that dispersion binds, as it does a large adsorbed molecule, far too high. Short launches in RPBE start each run, seed its spins, and print the charges of r²SCAN+rVV10's orbitals, which they then hold still. Their energies and forces, of which VASP can warn, aren't used.", "search": "Paths were searched with the potential PET-MAD (PET-MAD-S 1.6, learned from r²SCAN without spin), with D3(BJ) added. From 1 choice of reacting atoms it relaxed 96 poses with the bonds half made, tried to climb from 3 of them to saddles, and drove the bonds from 10 other starts, and found 10 paths, repeats included. One of the lowest paths was then tried in DFT. A lower path, or another reaction altogether, may exist. Any barrier between the gas and the path's start wasn't searched for in DFT.", "clusters": "A value “on a cluster” is the slab's in HSE06-D3(BJ), plus the named method's less HSE06-D3(BJ)'s on H13ClSi10, which is cut from each structure around the reacting atoms, with H on its 12 cut bonds. A gas is its own cluster. Those runs are PySCF's, all-electron and scalar-relativistic (X2C), with density fitting and no counterpoise correction. The functionals are in x2c-TZVPPall with added diffuse functions, and the VV10 and rVV10 terms are evaluated on densities that were converged without them. Whatever the cluster leaves out, such as most of a molecule's binding by dispersion, stays the hybrid's. As a test of the cut, the change from r²SCAN+rVV10 to HSE06-D3(BJ) in the reaction energy differs by 0.00 eV between cluster and slab, or 0% of that value. In six other cases, ωB97M-V's values on a cluster lay a mean 0.07 eV (6%) from its values on the whole slab in our DFT code, mostly binding more, and 0.19 eV (25%) for one adsorption.", "zero_point_terms": "They are harmonic, from the vibrations of 9 atoms at and around the reacting bonds, with all the others held. Each is for r²SCAN+rVV10's own states, and needn't suit a method whose value is between others. DFT's are from central differences of 0.03 Å, which soften the turning of an X–H, so that a free H₂'s or HF's reads up to about 200i cm⁻¹. "}, "known_errors": ["This sort of step missed our check against measurements. Against the measured activation energy of acetylene's sticking on Si(001), with zero-point terms added and the lowest of our mechanisms, r²SCAN+rVV10 was 0.50 eV too low (311% of its size). On the same structures the error was 0.48 eV (302%) in HSE06-D3(BJ), 0.41 eV (255%) in rev-vdW-DF2, 0.01 eV (6%) in RPBE. An apparent activation energy of sticking is only a rough measure of the saddle's energy from the gas. These checks, and any counts of repeated searches, are from calculations in our DFT code, another code. On our DFT code's structures for 81 cases, VASP's barriers and energies differed from that code's by a mean 0.016 eV in r²SCAN+rVV10 (1.4% of their mean size), by 0.009 eV or less in HSE06-D3(BJ) and RPBE (under 1%), and by 0.031 eV in rev-vdW-DF2 (3%). In the 38 quickest of 64 cases that were repeated whole, r²SCAN+rVV10's values differed by a median 0.013 eV (1%). But three of those searches ended with another path or site, and had values up to fourfold, or 1.5 eV, apart.", "In 94 random steps of this kind, a second search with two to four times the tries found a path more than 0.1 eV lower, or one with no barrier, in 6, where barriers averaged 1.0 eV. Six slower ones hadn't ended, and neither search can find a mechanism that wasn't among its routes.", "In our DFT code, a finer k-mesh moved barriers and reaction energies by under 0.01 eV on average (under 1%), and by 0.17 eV at most.", "Energies are electronic ones, extrapolated to no smearing, with no zero-point, thermal or entropy terms and no spin–orbit coupling. They hold for this slab and coverage, and the slab's size wasn't varied for this case."], "reacting_bonds": {"site_and_mechanism": "the Si atom bridges the two sites", "bonds_to_form": ["Si159–Si11", "Si159–Si12"]}, "outcome": "No barrier was found along this path. DFT followed it downhill to the reacted state. It starts 0.30 eV below the reactants apart, with the gas's nearest atom 3.9 Å from one of the surface's.", "values": [{"quantity": "barrier from the path's start to its end", "definition": "No saddle was found, in r²SCAN+rVV10. The other methods didn't test that.", "eV": {"r²SCAN+rVV10": 0.0}}, {"quantity": "reaction energy", "definition": "The energy of the path's end less that of the reactants apart. It's negative where the step releases energy. The product is the minimum in which this path ends, and may not be the lowest.", "eV": {"r²SCAN+rVV10": -3.43, "HSE06-D3(BJ)": -3.4, "rev-vdW-DF2": -2.99, "RPBE": -2.42, "ωB97M-V on a cluster": -3.04}, "agreement": "The slab's 3 methods with dispersion agree on the sign, and span 0.44 eV, or 13% of r²SCAN+rVV10's value. RPBE, without dispersion, has the same sign as r²SCAN+rVV10.", "zero_point_term_to_add_eV": {"r²SCAN+rVV10": 0.11}}], "notes": ["HSE06-D3(BJ)'s exact exchange is on VASP's coarser grid (PRECFOCK = Fast). "], "states": {"about": "All of these are r²SCAN+rVV10's, unless a key names another method. An atom's number is its place in the cell, and a bonded neighbour is any atom within about 1.3 times the sum of the covalent radii, which at a saddle can be a mere contact. Energies count from the surface before the step, with any arriving gas far away. Stiff vibrations are the harmonic ones above 1300 cm⁻¹, of the atoms around the reacting bonds alone. A slab's gap and edges are those of the whole thin slab at its k-points, surface states and underside included, so they aren't the material's own. Those points omit Γ, so they can overstate even the slab's gap, and serve only to compare states. Where a molecule has no bound empty level, its LUMO is a state of its box. The dipole is the whole cell's, and is positive where its positive end is on top. Bader's charges are left out where their basins were doubtful, and on a slab with covalent bonds between like atoms, where their signs can mislead. Hirshfeld's are on another scale, and are usually several times smaller. ", "in_order": [{"state": "the surface before the step", "is": "a minimum", "bonded_neighbours_Å": {"Si11": "Si12 2.30, Si27 2.38, Si23 2.38", "Si12": "Si11 2.30, Si28 2.33, Si24 2.33"}, "hirshfeld_charges_e": {"Si11": -0.05, "Si12": 0.1}, "gap_eV": {"r²SCAN+rVV10": 1.16, "HSE06-D3(BJ)": 1.56}, "band_edges_from_the_vacuum_eV": {"r²SCAN+rVV10": {"highest_filled": -6.06, "lowest_empty": -4.9}, "HSE06-D3(BJ)": {"highest_filled": -6.31, "lowest_empty": -4.75}}, "dipole_e_Å": -1.1}, {"state": "the arriving gas", "is": "a molecule of SiHCl", "stiff_vibrations_per_cm": [1997], "bonded_neighbours_Å": {"Si159": "H161 1.53, Cl160 2.08"}, "hirshfeld_charges_e": {"Si159": 0.24}, "homo_lumo_gap_eV": {"r²SCAN+rVV10": 2.43, "HSE06-D3(BJ)": 3.25}}, {"state": "the path's start", "is": "no minimum, but the point from which DFT's free relaxation began, as the potential's search placed it", "energy_eV": -0.3, "lengths_Å": {"Si159–Si11": 3.87, "Si159–Si12": 5.01}}, {"state": "the path's end", "is": "a minimum", "energy_eV": -3.43, "lengths_Å": {"Si159–Si11": 2.32, "Si159–Si12": 2.32}, "stiff_vibrations_per_cm": [2227], "bonded_neighbours_Å": {"Si11": "Si159 2.32, Si23 2.34, Si27 2.34, Si12 2.47", "Si12": "Si159 2.32, Si28 2.34, Si24 2.34, Si11 2.47", "Si159": "H161 1.48, Cl160 2.03, Si12 2.32, Si11 2.32"}, "hirshfeld_charges_e": {"Si11": -0.02, "Si12": -0.02, "Si159": 0.18}, "gap_eV": {"r²SCAN+rVV10": 1.78, "HSE06-D3(BJ)": 2.19}, "dipole_e_Å": -1.01}]}, "structures": {"about": "Positions in Å of the reacting groups and the atoms that hold them, with the vacuum along +z. The slab is periodic in its plane, so two bonded atoms may be printed a cell apart. The minima and saddles are r²SCAN+rVV10's.", "the path's start": "Si11 8.28 7.70 15.25; Si12 10.48 7.69 14.55; Si23 7.80 5.84 13.83; Si24 11.44 5.72 13.76; Si27 7.80 9.55 13.82; Si28 11.44 9.65 13.76; Si159 8.41 8.05 19.11; Cl160 9.24 9.75 19.99; H161 9.67 7.20 19.30", "the path's end": "Si11 8.38 7.68 14.93; Si12 10.84 7.69 14.93; Si23 7.78 5.74 13.77; Si24 11.44 5.75 13.76; Si27 7.79 9.63 13.77; Si28 11.42 9.63 13.77; Si159 9.61 7.49 16.89; Cl160 9.62 8.84 18.40; H161 9.61 6.10 17.42"}, "run_times": ["relaxations with the learned potential PET-MAD and D3(BJ) (158 atoms): 81 s on 8 vCPUs (AMD EPYC).", "search for the step's paths with the learned potential PET-MAD and D3(BJ) (161 atoms): 1,198 s on 16 vCPUs (AMD EPYC).", "single points of a molecule or a capped cluster in HSE06-D3(BJ), ωB97M-V, r²SCAN+rVV10, in a triple-zeta basis, in PySCF, 2 runs (3 to 21 atoms): 16 to 284 s each on 8 vCPUs (Intel Xeon).", "single points of a molecule or a capped cluster in HSE06-D3(BJ), ωB97M-V, r²SCAN+rVV10, in a triple-zeta basis, in PySCF (24 atoms): 235 s on 16 vCPUs (AMD EPYC)."]}